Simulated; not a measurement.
{"formula": "Ba4HgIn", "space_group": "P4/mmm", "property": "electric field gradients and quadrupole couplings", "method": {"name": "r²SCAN", "program": "dft", "known_error": "These runs use the DFT code's usual PAW data, as the ground state did."}, "notes": ["The gradients are for atoms at rest. Vzz is the tensor's principal value of largest size. A coupling is the size of eQVzz/h, for the isotope's tabulated quadrupole moment Q (Stone, IAEA, INDC(NDS)-0833, 2021). A site's number counts its element's sites in the structure's order.", "Spin–orbit coupling is left out, which can move the gradients at and beside Hg and In. In our tests it moved some heavy elements' by next to nothing, and Bi's in Bi₂Se₃ by over half.", "We haven't compared a gradient at Hg with measurement, so the known error doesn't cover it.", "The gradients are those of the magnetic state, whose order, uneven filling of the orbitals or slight distortion can give a site a gradient or an asymmetry that the structure's symmetry forbids. Where it makes a site's atoms differ, the largest is given. An NQR line leaves out the hyperfine field of that order, which would split it."], "caution": "Some of these results are doubtful; see the notes after them.", "values": {"sites": {"Ba1": {"Vzz_1e21_V_per_m2": 0.43, "asymmetry": 0.0, "isotope": "137Ba", "quadrupole_coupling_size_MHz": 2.43, "highest_NQR_line_MHz": 1.21}, "Ba2": {"Vzz_1e21_V_per_m2": 2.44, "asymmetry": 0.0, "isotope": "137Ba", "quadrupole_coupling_size_MHz": 13.9, "highest_NQR_line_MHz": 6.97}, "Hg": {"Vzz_1e21_V_per_m2": 1.5, "asymmetry": 0.0, "Vzz_axis": "along c", "isotope": "201Hg", "quadrupole_coupling_size_MHz": 14.0, "highest_NQR_line_MHz": 7.02}, "In": {"Vzz_1e21_V_per_m2": -6.01, "asymmetry": 0.0, "isotope": "115In", "quadrupole_coupling_size_MHz": 112, "highest_NQR_line_MHz": 18.7}}}, "structure": {"cell": {"a": 4.252, "c": 15.653}, "sites": [["Ba", "2g", 0, 0, 0.3705], ["Ba", "2h", 0.5, 0.5, 0.1242], ["Hg", "1a", 0, 0, 0], ["In", "1d", 0.5, 0.5, 0.5]], "relaxed_in": "r²SCAN", "starting_structure": "a calculated one from the Open Quantum Materials Database"}, "ground_state": {"method": "r²SCAN", "program": "dft", "energy_above_hull_meV_per_atom": 13, "magnetic_order": "ferromagnetic", "kind_of_order_is_decided_in_this_method": false}, "notes_on_the_results": {"notes": ["At Hg, a coarser mesh of k-points changes the gradient by 6%.", "At Ba1, Ba2 and In, a coarser mesh of k-points may change the gradient by up to a quarter, or by 0.04 × 10²¹ V/m² where it is small.", "The remaining notes are on the crystal's structure and ground state.", "The magnetic order is undecided, since the lowest states are too close to rank with confidence. DFT often gives a metal weak moments that the real one lacks, so this one's may not be real."]}, "run_times": {"this_property": ["r²SCAN single point with electric field gradients (6 atoms, 1,452 k-points, spin-polarised): 5.0 min on 4 vCPUs (Intel Xeon).", "r²SCAN single point with electric field gradients on a coarser k-mesh as a check (6 atoms, 676 k-points, spin-polarised): 1.8 min on 4 vCPUs (Intel Xeon).", "Together these used 27 vCPU-minutes."]}}